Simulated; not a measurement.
{"formula": "CsCOF3", "space_group": "P2_1/c", "property": "Seebeck coefficient against doping and temperature", "of": {"carriers": "electrons"}, "method": {"name": "Boltzmann equation at a constant relaxation time, on r²SCAN's bands with spin–orbit coupling", "program": "The DFT code and BoltzTraP2 26.3.1", "known_error": "In our only tests with gaps over 1 eV in r²SCAN, on three oxides and TiCoSb, whose gaps reach 2.2 eV, it fell short of all 14 measured coefficients, typically by a third. Our checks add no k-points between the lines that a note describes, so a value can occasionally be off by several times what they show, above all where many bands cross near an edge, as in a supercell."}, "notes": ["Each mass is that of one parabolic band with as many electrons and the same conductivity or Seebeck coefficient.", "The values without an axis are for grains of all orientations side by side. In so low a symmetry the axes are the conductivity's principal ones, which are found anew at each doping and temperature.", "While one sign of carrier conducts, the coefficient depends on how the relaxation time changes with energy, and not on its length. The second set of values has scattering in proportion to the density of states, which in doped crystals missed measurements by more, nearly always falling short, and sometimes had the wrong sign.", "The highest power factor is sought among the dopings of 10¹⁷ to 10²¹ per cm³ that give the coefficient the carriers' own sign, and leave the Fermi level within 0.5 eV of the gap.", "Doping only moves the Fermi level in the static crystal's bands, which is crude at 10²¹ per cm³. Phonon drag and polarons are left out, and whether the crystal can be so doped or so heated isn't calculated.", "The remaining notes are on the crystal's structure and ground state.", "The gap of a halide in r²SCAN is typically 25 to 35% too narrow, by our tests."], "structure": {"cell": {"a": 5.906, "b": 7.764, "c": 9.513, "beta": 90.67}, "sites": [["Cs", "4e", 0.2289, 0.1567, 0.1811], ["C", "4e", 0.2397, 0.7062, 0.0645], ["O", "4e", 0.0689, 0.7076, 0.5818], ["F", "4e", 0.2659, 0.6282, 0.9324], ["F", "4e", 0.2746, 0.5668, 0.1582], ["F", "4e", 0.4504, 0.703, 0.5797]], "relaxed_in": "r²SCAN", "starting_structure": "a calculated one from the Materials Project"}, "values": {"net_doping_per_cm3": [1e+18, 1e+19, 1e+20, 1e+21], "seebeck_coefficient_microvolt_per_K": {"300 K": [-416, -224, -74, null], "600 K": [-506, -310, -132, null], "900 K": [-559, -362, -176, null]}, "seebeck_coefficient_with_scattering_by_density_of_states_microvolt_per_K": {"300 K": [-372, -183, -50, null], "600 K": [-459, -265, -96, null], "900 K": [-510, -314, -133, null]}, "seebeck_coefficient_by_axis_microvolt_per_K": {"best conducting": {"300 K": [null, -224, -75, null], "600 K": [-506, -310, -132, null], "900 K": [-559, -362, -176, null]}, "second": {"300 K": [null, null, -74, null], "600 K": [-505, -309, -132, null], "900 K": [-558, -361, -175, null]}, "third": {"300 K": [-416, -224, -74, null], "600 K": [-506, -310, -133, null], "900 K": [-559, -362, -176, null]}}, "conductivity_over_relaxation_time_1e18_per_ohm_m_s": {"300 K": [0.051, 0.51, 4.9, null], "600 K": [0.05, 0.5, 4.9, null], "900 K": [0.049, 0.48, 4.8, null]}, "conductivity_over_relaxation_time_by_axis_1e18_per_ohm_m_s": {"best conducting": {"300 K": [null, 0.52, 5.1, null], "600 K": [0.051, 0.51, 5.0, null], "900 K": [0.05, 0.5, 4.9, null]}, "second": {"300 K": [null, null, 4.9, null], "600 K": [0.05, 0.5, 4.8, null], "900 K": [0.048, 0.48, 4.7, null]}, "third": {"300 K": [0.049, 0.49, 4.8, null], "600 K": [0.048, 0.48, 4.7, null], "900 K": [0.047, 0.47, 4.6, null]}}, "fermi_level_above_the_conduction_band_bottom_eV": {"300 K": [-0.06, 0.01, 0.14, null], "600 K": [-0.17, -0.05, 0.12, null], "900 K": [-0.31, -0.13, 0.09, null]}, "conductivity_mass_in_electron_masses": {"300 K": [0.55, 0.56, 0.57, null], "600 K": [0.57, 0.57, 0.58, null], "900 K": [0.58, 0.58, 0.59, null]}, "seebeck_mass_in_electron_masses": {"300 K": [0.55, 0.55, 0.55, null], "600 K": [0.55, 0.55, 0.55, null], "900 K": [0.55, 0.55, 0.56, null]}, "highest_power_factor_over_relaxation_time_1e10_W_per_m_K2_s": {"300 K": 3.1, "600 K": 8.5, "900 K": 15}, "doping_at_that_power_factor_per_cm3": {"300 K": 4e+19, "600 K": 1e+20, "900 K": 2e+20}, "seebeck_coefficient_at_that_power_factor_microvolt_per_K": {"300 K": -132, "600 K": -135, "900 K": -133}, "gap_of_these_bands_eV": 6.92}, "ground_state": {"method": "r²SCAN", "program": "dft", "energy_above_hull_meV_per_atom": 0, "magnetic_order": "none"}, "notes_on_the_results": {"notes": ["The bands have a gap of 6.92 eV, against a gap of 6.92 eV without spin–orbit coupling.", "Within 0.3 eV of their bottom, the conduction bands have minima at Γ (one valley).", "The sums count the calculated bands' states within 1.2 eV of the band edges, with BoltzTraP2's limit on the Fermi function's argument (fd._FD_XMAX) set to 60. For the second set, our script finds the mean squared velocity at each energy in bins of 0.005 meV, on up to eight randomly shifted k-meshes.", "BoltzTraP2 interpolated the bands from 354 k-points that symmetry leaves distinct, and misses further points near the edges by about 1 meV. The crystal's lattice planes lie up to 9.5 Å apart, so each k-point near a band edge was put on a line of 12 across the zone, at right angles to those planes. As a check, the sums were repeated with lines of half as many, and with a Fourier series that is smoother from one line to the next, each time with other random shifts. That changes the given tables of Seebeck coefficients and conductivities by 5% or less, with a coefficient's size taken as at least 86 μV/K and at most 500. Any that it changes by over 5%, or doesn't give, is null, as is an axis's coefficient wherever its conductivity is. So is any mass or power factor that rests on one, or itself changes by over 10%, or whose best doping isn't settled.", "A Seebeck coefficient is also null where the Fermi level would lie over 0.5 eV beyond the gap, which wasn't calculated."]}, "run_times": {"this_property": ["r²SCAN+SOC single point with band energies, 3 runs (24 atoms, 24 k-points): from 35 s (bands at 41 k-points) to 63 s (bands at 81 k-points) on 16 vCPUs, summing to 2.2 min.", "r²SCAN+SOC single point with band energies (24 atoms, 24 k-points, bands at 246 k-points): 3.0 min on 16 vCPUs (Intel Xeon).", "BoltzTraP2, band interpolation and Boltzmann transport, 3 runs (24 atoms, 10 bands): from 25 s to 29 s (both of those: 354 irreducible k-points) on 4 vCPUs (AMD EPYC), summing to 81 s.", "BoltzTraP2, band interpolation and search for valleys (24 atoms, 10 bands, 114 irreducible k-points): 2 s on 4 vCPUs (Intel Xeon).", "Together these used 90 vCPU-minutes."]}}